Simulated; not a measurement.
{"formula": "Ho2Al3Ge4", "space_group": "Cmce", "property": "orbital make-up of the electronic states", "method": {"name": "r²SCAN, with Löwdin's projections of the states", "program": "our DFT code", "known_error": "In our tests on 61 crystals, our DFT code and VASP agreed within 0.05 eV on a centre and 1 point on a share nine times in ten, but another choice of orbitals often changes a share by 10 to 60% of itself, and typically moves a centre by 0.1 eV, or by 0.3 for an early metal's d and 0.7 for a metal's p."}, "notes": ["Our DFT code projects the states on free atoms' orbitals, made orthogonal by Löwdin's method, and our own script averages over energy, so counts and shares are approximate.", "A shell's centre is the mean energy of the middle 80% of its filled states, over all its element's atoms, and its marks are the means around their 10% and 90% points. Its count includes its share of the bonds, so a formally empty shell has one too.", "Energies are from the Fermi level, and states are counted down to −17 eV. A shell may have gaps between its marks, so its centre is a mean and needn't be a level. Weight in a distant band can pull a mark far out, and the centre too.", "Densities of states are of both spins, and are converged to about 5%, except beside narrow peaks and in dips. Those at the Fermi level are averaged over about 0.1 eV, so beside a steep edge they take in its tail.", "The rest of the states lies in shells that aren't named, such as most elements' outer s, or in no orbital, as between the atoms. Most metals' empty p shells aren't projected on, so their neighbours' counts and shares take in part of that weight.", "The d shell of Ho is wide enough to take in part of the neighbours' states, so its weight in the filled states and at the Fermi level can be too high.", "The remaining notes are on the crystal's structure and ground state.", "Ho is calculated as trivalent, with its 4f electrons held in the core, so their moment and levels are left out. Its PAW file is pslibrary's, regenerated with an added f projector that was set by agreement with VASP."], "structure": {"cell": {"a": 6.004, "b": 14.591, "c": 7.801}, "sites": [["Ho", "8f", 0, 0.1144, 0.4191], ["Al", "4a", 0, 0, 0], ["Al", "8e", 0.25, 0.2845, 0.25], ["Ge", "8e", 0.25, 0.4559, 0.25], ["Ge", "8f", 0, 0.1865, 0.0547]], "relaxed_in": "r²SCAN", "starting_structure": "a calculated one from the Materials Project"}, "values": {"filled_shells": {"Ho 5d": {"electrons_per_atom": 2.2, "centre_eV": -3.43, "lower_mark_eV": -8.8, "upper_mark_eV": -0.8}, "Al 3p": {"electrons_per_atom": 1.9, "centre_eV": -5.43, "lower_mark_eV": -10.6, "upper_mark_eV": -1.8}, "Ge 4s": {"electrons_per_atom": 1.3, "centre_eV": -8.95, "lower_mark_eV": -11.6, "upper_mark_eV": -3.2}, "Ge 4p": {"electrons_per_atom": 3.0, "centre_eV": -3.6, "lower_mark_eV": -7.3, "upper_mark_eV": -1.2}}, "states_at_the_fermi_level_per_eV_per_atom": 0.23, "mean_states_per_eV_per_atom_in_ranges_from_the_fermi_level": {"−1.5 to 0 eV": 0.25, "−0.3 to 0 eV": 0.23, "0 to 0.3 eV": 0.3, "0 to 1.5 eV": 0.52}, "shares_at_the_fermi_level_percent": {"Ho 5d": 33, "Ge 4p": 27, "Al 3p": 15, "Ge 4s": 6, "the rest": 19}, "states_at_the_fermi_level_per_eV_per_atom_of_its_element": {"Ho 5d": 0.34, "Al 3p": 0.11, "Ge 4s": 0.033, "Ge 4p": 0.14}}, "ground_state": {"method": "r²SCAN", "program": "our DFT code", "energy_above_hull_meV_per_atom": 59, "magnetic_order_without_4f_moments": "none"}, "notes_on_the_results": {"notes": ["Within 1.5 eV of the Fermi level the density of states, per eV and atom and averaged over about 0.1 eV, is highest (0.63) at +0.65 eV. Within 1.5 eV of the Fermi level it is lowest (0.14) at −0.40 eV."]}, "run_times": {"this_property": ["Our DFT code, r²SCAN single point with density of states (18 atoms, 245 k-points, 1,296-point k-mesh for the density of states): 57 s on 16 vCPUs (AMD EPYC)."]}}